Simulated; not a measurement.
{"formula": "AuZn2", "space_group": "Cmcm", "property": "electric field gradients and quadrupole couplings", "method": {"name": "r²SCAN", "program": "dft", "known_error": "These runs use's own PAW data, which differ from the ground state's."}, "notes": ["The gradients are for atoms at rest. Vzz is the tensor's principal value of largest size. A coupling is the size of eQVzz/h, for the isotope's tabulated quadrupole moment Q (Stone, IAEA, INDC(NDS)-0833, 2021). A site's number counts its element's sites in the structure's order.", "Spin–orbit coupling is left out, which can move the gradients at and beside Au. In our tests it moved some heavy elements' by next to nothing, and Bi's in Bi₂Se₃ by over half."], "caution": "Some of these results are doubtful; see the notes after them.", "values": {"sites": {"Au": {"Vzz_1e21_V_per_m2": -6.19, "asymmetry": 0.21, "Vzz_axis": "along b", "isotope": "197Au", "quadrupole_coupling_size_MHz": 81.9, "highest_NQR_line_MHz": 41.3}, "Zn1": {"Vzz_1e21_V_per_m2": 2.18, "asymmetry": 0.16, "isotope": "67Zn", "quadrupole_coupling_size_MHz": 6.42, "highest_NQR_line_MHz": 1.92}, "Zn2": {"Vzz_1e21_V_per_m2": -1.37, "asymmetry": 0.0, "isotope": "67Zn", "quadrupole_coupling_size_MHz": 4.04, "highest_NQR_line_MHz": 1.21}}}, "structure": {"cell": {"a": 3.798, "b": 12.277, "c": 3.898}, "sites": [["Au", "4c", 0, 0.0963, 0.25], ["Zn", "4c", 0, 0.4242, 0.25], ["Zn", "4c", 0, 0.7502, 0.25]], "relaxed_in": "r²SCAN", "starting_structure": "a calculated one from the Alexandria database"}, "ground_state": {"method": "r²SCAN", "program": "dft", "energy_above_hull_meV_per_atom": 20, "magnetic_order": "none"}, "notes_on_the_results": {"notes": ["By Löwdin's projections in the DFT code, Au's d orbitals hold 9.76 electrons, and dxy + dx²−y² − (dxz + dyz)/2 − dz² is 0.00, with z along the axis of Vzz. These counts move charge from anions to cations, so they compare only between sites with like neighbours, and to about 0.03 electron. A positive imbalance makes Vzz more positive, but uneven p orbitals, which aren't counted, often outweigh it.", "The gradient at Au is less sure than the known error says. Those of linear gold(I) were 11 to 38% too small, and those of square-planar gold(III) up to 1.9 mm/s off, most of all where the measured one is near zero.", "At Zn1 and Zn2, a coarser mesh of k-points may change the gradient by up to a quarter, or by 0.04 × 10²¹ V/m² where it is small.", "The remaining notes are on the crystal's structure and ground state.", "Another structure of this formula, one built by analogy with a form of Mg₂Au, in space group Pnma, lies 20 meV per atom below the crystal."]}, "run_times": {"this_property": ["r²SCAN single point with electric field gradients (6 atoms, 4,500 k-points): 32 s on 4 vCPUs (Intel Xeon).", "r²SCAN single point with electric field gradients on a coarser k-mesh as a check (6 atoms, 2,080 k-points): 32 s on 4 vCPUs (Intel Xeon).", "r²SCAN single point (6 atoms, 972 k-points): 30 s on 4 vCPUs (Intel Xeon).", "Together these used 6.3 vCPU-minutes."]}}